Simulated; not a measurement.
{"formula": "C9H9N3O5", "space_group": "P-1", "property": "orbital make-up of the electronic states", "method": {"name": "r²SCAN+rVV10, with Löwdin's projections of the states", "program": "our DFT code", "known_error": "In our tests on 61 crystals, our DFT code and VASP agreed within 0.05 eV on a centre and 1 point on a share nine times in ten, but another choice of orbitals often changes a share by 10 to 60% of itself, and typically moves a centre by 0.1 eV, or by 0.3 for an early metal's d and 0.7 for a metal's p."}, "notes": ["Our DFT code projects the states on free atoms' orbitals, made orthogonal by Löwdin's method, and our own script averages over energy, so counts and shares are approximate.", "A shell's centre is the mean energy of the middle 80% of its filled states, over all its element's atoms, and its marks are the means around their 10% and 90% points. Its count includes its share of the bonds, so a formally empty shell has one too.", "What a shell has below the lowest energy that is counted, as in the 2s bands of N, O and F, is left out, so its count can be short.", "Energies are from the valence-band top, and states are counted down to −12 eV. A shell may have gaps between its marks, so its centre is a mean and needn't be a level. Weight in a distant band can pull a mark far out, and the centre too.", "The shares of the highest filled and the lowest empty state are means over any states that are degenerate with them. Those within 0.3 eV can differ, since a flatter band nearby can outweigh that state.", "The rest of the states lies in shells that aren't named, such as most elements' outer s, or in no orbital, as between the atoms.", "The remaining notes are on the crystal's structure and ground state.", "In a crystal of molecules, the gap in r²SCAN+rVV10 was typically 35 to 45% narrower than by G₀W₀ in our tests."], "structure": {"cell": {"a": 4.745, "b": 9.993, "c": 10.656, "alpha": 103.88, "beta": 97.66, "gamma": 93.01}, "sites": [["C", "2i", 0.0081, 0.4353, 0.3138], ["C", "2i", 0.0436, 0.2827, 0.3023], ["C", "2i", 0.0539, 0.8606, 0.3492], ["C", "2i", 0.0969, 0.1745, 0.8851], ["C", "2i", 0.0834, 0.8882, 0.2295], ["C", "2i", 0.1705, 0.2319, 0.6451], ["C", "2i", 0.2332, 0.2621, 0.52], ["C", "2i", 0.3146, 0.2677, 0.8756], ["C", "2i", 0.3573, 0.2966, 0.7585], ["H", "2i", 0.0197, 0.4591, 0.2198], ["H", "2i", 0.0715, 0.1515, 0.9772], ["H", "2i", 0.1188, 0.7821, 0.7736], ["H", "2i", 0.1886, 0.7596, 0.5533], ["H", "2i", 0.2005, 0.5402, 0.6586], ["H", "2i", 0.1749, 0.4994, 0.3875], ["H", "2i", 0.2027, 0.9127, 0.4353], ["H", "2i", 0.2541, 0.2582, 0.2786], ["H", "2i", 0.4683, 0.631, 0.2456], ["O", "2i", 0.2734, 0.5982, 0.0173], ["O", "2i", 0.3365, 0.0122, 0.1176], ["O", "2i", 0.4416, 0.3279, 0.0994], ["O", "2i", 0.4816, 0.2987, 0.5113], ["O", "2i", 0.4916, 0.0324, 0.3225], ["N", "2i", 0.013, 0.2454, 0.4241], ["N", "2i", 0.3201, 0.9853, 0.2228], ["N", "2i", 0.5085, 0.3376, 0.995]], "relaxed_in": "r²SCAN+rVV10", "starting_structure": "a measured one from the Crystallography Open Database"}, "values": {"filled_shells": {"C 2p": {"electrons_per_atom": 2.7, "centre_eV": -4.61, "lower_mark_eV": -8.8, "upper_mark_eV": -1.4}, "H 1s": {"electrons_per_atom": 0.7, "centre_eV": -4.97, "lower_mark_eV": -9.4, "upper_mark_eV": -2.0}, "O 2p": {"electrons_per_atom": 4.4, "centre_eV": -3.23, "lower_mark_eV": -8.1, "upper_mark_eV": -0.7}, "N 2p": {"electrons_per_atom": 2.5, "centre_eV": -6.47, "lower_mark_eV": -8.9, "upper_mark_eV": -0.5}}, "shares_within_0.3_eV_of_the_valence_band_top_percent": {"O 2p": 48, "N 2p": 33, "C 2p": 15, "H 1s": 2, "the rest": 3}, "shares_within_0.3_eV_of_the_conduction_band_bottom_percent": {"O 2p": 40, "C 2p": 34, "N 2p": 23, "the rest": 2}, "shares_of_the_highest_filled_state_percent": {"N 2p": 41, "O 2p": 39, "C 2p": 16, "H 1s": 3, "the rest": 2}, "shares_of_the_lowest_empty_state_percent": {"O 2p": 41, "C 2p": 32, "N 2p": 24, "the rest": 3}}, "ground_state": {"method": "r²SCAN+rVV10", "program": "our DFT code", "energy_above_hull_meV_per_atom": 439, "magnetic_order": "none"}, "notes_on_the_results": {"notes": ["The remaining notes are on the crystal's structure and ground state.", "Its volume ends 9% smaller than in the measured structure from which it began. The calculation leaves out thermal and zero-point expansion."]}, "run_times": {"this_property": ["Our DFT code, r²SCAN+rVV10 single point with density of states (52 atoms, 54 k-points, 432-point k-mesh for the density of states): 4.3 min on 16 vCPUs (Intel Xeon)."]}}